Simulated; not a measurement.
{"formula": "MgNbIr2", "space_group": "P4/mmm", "property": "plasma frequency and Fermi velocity", "method": {"name": "r²SCAN", "program": "The DFT code and BoltzTraP2 26.3.1", "known_error": "In our tests on 28 metals, its plasma frequencies missed the measured ones by 13% in the median and were mostly too high, most of all in the magnets Fe and FeSn, at 1.7 and 2.6 times the measured."}, "notes": ["BoltzTraP2 interpolated the bands from 720 irreducible k-points. The sums over the Fermi surface are at 300 K, without spin–orbit coupling. The plasma frequency is Drude's, unscreened. All electrons are taken to have one mean free path λ, which isn't calculated. Correlations that make electrons heavier are left out."], "values": {"plasma_frequency_eV": 6.53, "rms_fermi_velocity_1e5_m_per_s": 6.16, "resistivity_times_mean_free_path_1e-16_ohm_m2": 7.96, "lowest_plasma_frequency_eV": 6.04, "highest_plasma_frequency_eV": 7.41, "resistivity_times_mean_free_path_along_best_axis_1e-16_ohm_m2": 6.92, "resistivity_times_mean_free_path_along_worst_axis_1e-16_ohm_m2": 8.6}, "structure": {"cell": {"a": 3.002, "c": 6.902}, "sites": [["Mg", "1a", 0, 0, 0], ["Nb", "1b", 0, 0, 0.5], ["Ir", "2h", 0.5, 0.5, 0.2526]], "relaxed_in": "r²SCAN", "starting_structure": "a calculated one from the Alexandria database"}, "ground_state": {"method": "r²SCAN", "program": "dft", "energy_above_hull_meV_per_atom": 38, "magnetic_order": "none"}, "notes_on_the_results": {"notes": ["The plasma frequency is 6.04 eV in the ab plane and 7.41 along c, with a root mean square of 6.53. On their own k-mesh, these sums have 0.67 states per eV and atom at the Fermi level.", "The resistivity times λ is 8.60 × 10⁻¹⁶ Ω m² in the ab plane and 6.92 along c, with a harmonic mean of 7.96."]}, "run_times": {"this_property": ["r²SCAN single point with band energies, 5 runs (4 atoms, 648 k-points): from 8 s (bands at 126 k-points) to 12 s (bands at 720 k-points) on 4 vCPUs (AMD EPYC), summing to 52 s.", "BoltzTraP2, band interpolation and Boltzmann transport, 3 runs (4 atoms, 7 bands): from 13 s (126 irreducible k-points) to 14 s (720 irreducible k-points) on 4 vCPUs (AMD EPYC), summing to 41 s.", "Together these used 6.2 vCPU-minutes."]}}